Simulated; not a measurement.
{"formula": "Ho2Ti2O5S2", "space_group": "I4/mmm", "property": "refractive index and optical absorption", "method": {"name": "r²SCAN by independent particles, moved to HSE06's gap, without excitons, local fields, phonons or spin–orbit coupling", "program": "our DFT code", "known_error": "We have no test with 4f electrons held in the core, and in our tests on 54 other crystals with direct gaps over 1.2 eV, it missed the refractive index measured below the gap by 3% on average."}, "notes": ["The 4f electrons of Ho are held in the core, so every transition from or to them is missing, and the real crystal can absorb light below these onsets.", "The onsets share the error of HSE06's gap. In our tests on six semiconductors with 4f electrons in the core, HSE06's gap was narrower than the measured one, mostly an edge of absorption, by 0.35 eV on average and by up to 0.6.", "The remaining notes are on the crystal's structure and ground state.", "Ho is calculated as trivalent, with its 4f electrons held in the core, so their moment and levels are left out. Its PAW file is pslibrary's, regenerated with an added f projector that was set by agreement with VASP."], "caution": "Some of these results are doubtful; see the notes after them.", "structure": {"cell": {"a": 3.756, "c": 22.854}, "sites": [["Ho", "4e", 0, 0, 0.3336], ["Ti", "4e", 0, 0, 0.0787], ["O", "2a", 0, 0, 0], ["O", "8g", 0, 0.5, 0.1], ["S", "4e", 0, 0, 0.2051]], "relaxed_in": "r²SCAN", "starting_structure": "a calculated one, made by putting other elements into a structure from the Materials Project or the Crystallography Open Database and relaxing it with the learned potential PET-OMat"}, "values": {"refractive_index_at_long_wavelengths": 2.38, "electronic_permittivity": 5.69, "refractive_index_at_589_nm": 2.51, "refractive_index_at_589_nm_by_polarisation": {"across c": 2.49, "along c": 2.56}, "birefringence_at_long_wavelengths": 0.05, "birefringence_at_589_nm": 0.072, "abbe_number": null, "onset_of_direct_absorption_at_1_per_μm_eV": 2.75, "onset_above_band_gap_eV": 0.91, "onset_of_direct_absorption_at_10_per_μm_eV": 3.54, "direct_absorption_at_589_nm_per_μm": 0.05, "efficiency_of_an_ideal_solar_cell_0.5_μm_thick_by_direct_absorption_percent": 6.5}, "ground_state": {"method": "r²SCAN", "program": "our DFT code", "energy_above_hull_meV_per_atom": 0, "magnetic_order_without_4f_moments": "none"}, "notes_on_the_results": {"notes": ["Every transition is moved up by 0.81 eV, which makes the least direct gap 1.84 eV, as in HSE06. That is also its band gap.", "The transition across r²SCAN's least direct gap, at Γ, is forbidden or nearly so: its Kane energy 2|p|²/m is under 0.01 eV. The first transition at that point whose mean Kane energy is 1 eV or more lies 2.31 eV higher.", "Direct absorption that is under 1 per μm, but can still matter in a thick piece, begins at the least direct gap of 1.84 eV.", "The polarisations' onsets lie close together: their spread, from where one reaches 1 per μm to where all do, is 0.03 eV.", "Up to 9 eV, the mean ε₂, smoothed by 0.1 eV, has peaks of 5.3 at 4.7 eV, 7.9 at 6.3 eV and 7.7 at 7.6 eV.", "Light of 589 nm lies above the direct gap, so the index there is the real part of a complex one, which we haven't tested and which can change fast with the wavelength. The mean index rises by 0.1168 from 656 to 486 nm, for an Abbe number of 13.0, which doesn't count, since the crystal absorbs at or near those wavelengths.", "Sunlight (AM1.5G) offers 18.5 mA/cm² above the band gap of 1.84 eV, of which a film 500 nm thick on a mirror, with no reflection at its front, absorbs 4.7. With only the radiative loss of a perfect absorber with that gap, a film's efficiency would be 6.5%.", "The remaining notes are on the crystal's structure and ground state.", "At its size, the gap in r²SCAN is typically 20 to 40% too narrow, by our tests, and can be under half the real one."]}, "run_times": {"this_property": ["Our DFT code, HSE06 single point with band energies (11 atoms, 147 k-points, bands at 1 k-point): 69 s on 16 vCPUs (Intel Xeon).", "Our DFT code, r²SCAN single point with independent-particle optics (11 atoms, 128 k-points, 64-point k-mesh for the optics, 99 bands, k·p interpolation between the k-points): 56 s on 4 vCPUs (Intel Xeon).", "Our DFT code, r²SCAN single point with independent-particle optics (11 atoms, 128 k-points, 1 k-point for the optics, 35 empty bands): 18 s on 4 vCPUs (Intel Xeon).", "Together these used 23 vCPU-minutes."]}}